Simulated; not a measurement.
{"property": "the formation energy and dipole of a step, from a vicinal face", "crystal": "hcp Ru", "terrace": "(10-11)", "step": "the step along [1-210] (that of faces tilted towards (10-10))", "vicinal_face": "(20-21)", "PBEsol_sizes_ang": {"terraces' width": 8.54, "step's period": 2.69, "step's height": 2.04}, "series": ["The step along [1-210] (that of faces tilted towards (10-10)) on Ru(10-11), by the terraces' width", "The step along [1-210] (that of faces tilted towards (10-10)) between (10-11) terraces, on the (20-21) faces of hcp crystals, by the crystal"], "method": "Plane-wave PAW DFT in VASP 6.6.1, in r²SCAN+rVV10, PBEsol, RPBE and LDA, with the dataset Ru (made for PBE), a cutoff of 400 eV and 0.3 eV of first-order Methfessel–Paxton smearing, from which the energies are extrapolated to none. In rVV10, b is 11.95. PBEsol relaxed the atoms, keeping their symmetry, until no force passed 0.008 eV/Å, with rough real-space projectors and 33 k-points in the whole zone. Each method's energy is a single point on that structure, stretched to the method's own bulk lattice, on 175 k-points in PBEsol and as dense a mesh in the others. Each slab's energy includes a small correction for the truncation of its Ewald sum. The runs have no spin. There is no spin–orbit, zero-point or thermal term. No reconstruction was tried, though some real faces and edges have one.", "definitions": "A vicinal face is a regular staircase of terraces and steps, each one layer high. The step's energy is the face's energy less that of its terraces, for each period or length of step, so it includes the steps' interaction at this spacing. The terraces' part is read from a straight line through the energies of relaxed flat slabs of 4 to 13 layers, whose single points have 840 k-points, at as many Ru atoms for the area projected on the terrace. That fit, and the mean that gives the terrace's work function, weight the thicker slabs more. A layer is a close pair of atomic planes, and the terrace ends in a whole pair. No rotation maps this terrace onto itself, so of two steps that descend opposite ways along its mirror line, only the sum of the energies is free of convention. Each one's own depends on our counting the terraces' area by perpendicular projection. The edge can end at different rows of atoms, and 2 such endings are given, from the lowest in PBEsol up. The dipole is the fall in the work function from the flat terrace's, times the face's area for each period of step and the vacuum's permittivity, and is positive with its positive end outward. Each slab was cut from the bulk crystal with a centre of inversion, so that its two faces are alike, and no atom is held. Lengths are in Å, and atoms are listed from the outermost in. Neighbours are those within 3.15 Å as cut. An atom's move and the mean change in its distances to them are from the slab as cut. Its d centre is the mean energy of its filled d states, relative to the Fermi level.", "known_errors": "This method missed our check against 13 measured step energies, some of which are free energies at high temperature. r²SCAN+rVV10's median error was 17% (PBEsol 11%, LDA 14%, RPBE 41%), within our mark of 20%, but only 61% of clearly different pairs came in the right order, where we asked for 80%. Its eight values on Cu, Ag, Pt and Pb were all within 20%, and two on TiN(100) within 31%. On Nb(110) it was five times the measured value, whose surface probably held oxygen. Its dipoles were 28% under the measured one on Cu(111), and 76% under on Pt(111). In PBEsol tests, steps' energies on Cu(111), Cu(100), Ru(0001), Mo(110) and Ir(111) stayed within ±1.5% in slabs 16 to 24 Å thick. Al's were up to 17% higher at 18 Å than at 24 Å with a denser k-mesh and wider smearing, and their dipoles were up to 3.5 times as large, or of the other sign. From 24 to 36 Å, four of Al's then stayed within ±3%, though their dipoles still moved by 10 to 28%. One on Ir(110) varied by ±9% from 18 to 30 Å, one on Pb(100) by ±10% from 18 to 24 Å, and one on Pb(111) by ±13% from 18 to 36 Å. On wide terraces of Cu and Ag, a k-mesh 1.7 times as dense each way moved them by 1 to 3%. Relaxing in each method moved those on Cu, Ru, Mo and TiN(100) by at most 0.5%. None of 13 steps found a lower structure when shaken in a cell twice as long.", "endings": [{"ending": "the first, in which the atom with fewest neighbours is Ru, with 8", "step_energy_meV_per_period": {"r²SCAN+rVV10": 307, "PBEsol": 300, "RPBE": 249, "LDA": 311}, "step_energy_meV_per_ang": {"r²SCAN+rVV10": 113.8, "PBEsol": 111.6, "RPBE": 91.4, "LDA": 116.1}, "agreement": "The methods agree on its sign, and their range is 21% of their mean.", "changes_in_PBEsol's_energy_per_period_in_numerical_checks": {"a slab about 13 Å thick in place of 18": "-11 meV (4%)", "a k-mesh about 1.25 times as coarse each way": "+5 meV (2%)", "the two flat slabs of the nearest thicknesses in place of the line through all": "+3 meV (1%)"}, "trial_with_spin": "In r²SCAN+rVV10, on the relaxation's k-mesh and begun with 1 μB on each transition-metal atom, the thinner slab kept no moment over 0.05 μB.", "vicinal_face's_surface_energy_J_per_m2": {"r²SCAN+rVV10": 3.622, "PBEsol": 3.466, "RPBE": 2.765, "LDA": 3.639}, "vicinal_face's_work_function_eV": {"r²SCAN+rVV10": 4.94, "PBEsol": 4.97, "RPBE": 4.66, "LDA": 5.2}, "step_dipole_debye_per_period": {"r²SCAN+rVV10": 0.064, "PBEsol": 0.058, "RPBE": 0.052, "LDA": 0.056}, "change_in_PBEsol's_dipole_on_the_thinner_slab": "+0.006 debye (10%)", "in_PBEsol": {"missing_neighbours_per_period_beyond_the_terraces'": 0.62, "estimate_from_the_terrace's_energy_and_square_roots_of_neighbour_counts_meV_per_period": 229, "fall_in_the_step's_energy_by_relaxation_meV_per_period": -13, "slab": {"face": "(20-21)", "atoms": {"Ru": 32}, "thickness_in_the_terrace's_layers": 9.0, "cell_ang": [[2.687, 0.0, 0.0], [1.343, 8.784, 0.0], [0.0, 0.0, 29.0]], "upper_face's_atoms_that_lack_neighbours": ["Ru at 2.02 5.60 22.89; 8 neighbours; moved by +0.00 -0.03 -0.11; bonds -1.5%; d centre -2.61 eV", "Ru at 0.67 3.41 22.71; 8 neighbours; moved by +0.00 +0.02 -0.12; bonds -1.8%; d centre -2.68 eV", "Ru at 0.67 0.92 21.84; 9 neighbours; moved by +0.00 -0.01 -0.04; bonds -0.8%; d centre -2.76 eV", "Ru at 3.36 7.49 21.69; 10 neighbours; moved by +0.00 +0.02 -0.01; bonds -0.5%; d centre -2.98 eV"]}}}, {"ending": "the second, in which the atom with fewest neighbours is Ru, with 6", "step_energy_meV_per_period": {"r²SCAN+rVV10": 817, "PBEsol": 827, "RPBE": 681, "LDA": 864}, "step_energy_meV_per_ang": {"r²SCAN+rVV10": 302.7, "PBEsol": 307.9, "RPBE": 249.8, "LDA": 322.8}, "agreement": "The methods agree on its sign, and their range is 23% of their mean.", "changes_in_PBEsol's_energy_per_period_in_numerical_checks": {"a slab about 13 Å thick in place of 18": "-9 meV (1%)", "a k-mesh about 1.25 times as coarse each way": "+3 meV (0%)", "the two flat slabs of the nearest thicknesses in place of the line through all": "+3 meV (0%)"}, "trial_with_spin": "In r²SCAN+rVV10, on the relaxation's k-mesh and begun with 1 μB on each transition-metal atom, the thinner slab kept up to 0.73 μB on an atom, and changed in energy by -4 meV for each period of step, with its terrace and all that lies beneath.", "vicinal_face's_surface_energy_J_per_m2": {"r²SCAN+rVV10": 3.965, "PBEsol": 3.824, "RPBE": 3.05, "LDA": 4.018}, "vicinal_face's_work_function_eV": {"r²SCAN+rVV10": 4.56, "PBEsol": 4.6, "RPBE": 4.32, "LDA": 4.85}, "step_dipole_debye_per_period": {"r²SCAN+rVV10": 0.304, "PBEsol": 0.287, "RPBE": 0.277, "LDA": 0.276}, "change_in_PBEsol's_dipole_on_the_thinner_slab": "+0.008 debye (3%)", "in_PBEsol": {"missing_neighbours_per_period_beyond_the_terraces'": 2.62, "estimate_from_the_terrace's_energy_and_square_roots_of_neighbour_counts_meV_per_period": 1166, "fall_in_the_step's_energy_by_relaxation_meV_per_period": 80, "slab": {"face": "(20-21)", "atoms": {"Ru": 32}, "thickness_in_the_terrace's_layers": 9.0, "cell_ang": [[2.687, 0.0, 0.0], [1.343, 8.784, 0.0], [0.0, 0.0, 29.8]], "upper_face's_atoms_that_lack_neighbours": ["Ru at 1.34 5.66 23.63; 6 neighbours; moved by +0.00 -0.07 -0.15; bonds -2.7%; d centre -2.33 eV", "Ru at 1.34 3.29 22.78; 9 neighbours; moved by +0.00 +0.00 -0.07; bonds -1.5%; d centre -2.88 eV", "Ru at 2.69 1.09 22.56; 8 neighbours; moved by +0.00 +0.06 -0.10; bonds -1.6%; d centre -2.65 eV", "Ru at 1.34 7.34 21.74; 10 neighbours; moved by +0.00 -0.02 +0.02; bonds -0.5%; d centre -2.97 eV"]}}}], "terrace's_surface_energy_J_per_m2": {"r²SCAN+rVV10": 3.511, "PBEsol": 3.354, "RPBE": 2.674, "LDA": 3.523}, "terrace's_work_function_eV": {"r²SCAN+rVV10": 5.04, "PBEsol": 5.06, "RPBE": 4.74, "LDA": 5.3}, "bulk_lattices_ang": {"r²SCAN+rVV10": {"a": 2.701, "c": 4.253}, "PBEsol": {"a": 2.687, "c": 4.235}, "RPBE": {"a": 2.728, "c": 4.299}, "LDA": {"a": 2.675, "c": 4.219}}, "doubts": ["Some of these results are doubtful; see the notes after them."], "notes_on_the_results": {"doubts": ["Of the second ending: In r²SCAN+rVV10, spin lowers the thinner slab by 4 meV for each period of step, so that method's values, which are without spin, aren't of its lowest state. The other methods weren't tried with spin."]}, "run_times": ["r²SCAN+rVV10 fit of a bulk lattice, in VASP (2 atoms): 517 s on 16 vCPUs (AMD EPYC).", "PBEsol fit of a bulk lattice, in VASP (2 atoms): 189 s on 16 vCPUs (AMD EPYC).", "RPBE fit of a bulk lattice, in VASP (2 atoms): 158 s on 16 vCPUs (AMD EPYC).", "LDA fit of a bulk lattice, in VASP (2 atoms): 156 s on 16 vCPUs (AMD EPYC).", "PBEsol relaxation of a slab, in VASP, 2 runs (32 atoms): 245 to 325 s each on 32 vCPUs (AMD EPYC).", "r²SCAN+rVV10 single point of a slab, in VASP, 2 runs (32 atoms): 1,362 to 1,491 s each on 32 vCPUs (AMD EPYC).", "PBEsol relaxation of a slab, in VASP, 12 runs (8 to 26 atoms): 189 to 5,032 s each on 16 vCPUs (AMD EPYC, Intel Xeon).", "r²SCAN+rVV10 single point of a slab, in VASP, 13 runs (8 to 26 atoms): 235 to 5,317 s each on 16 vCPUs (AMD EPYC, Intel Xeon).", "PBEsol single point of a slab, in VASP, 4 runs (32 atoms): 308 to 1,124 s each on 32 vCPUs (AMD EPYC, Intel Xeon).", "PBEsol single point of a slab, in VASP, 12 runs (8 to 26 atoms): 205 to 2,542 s each on 16 vCPUs (AMD EPYC).", "RPBE single point of a slab, in VASP, 2 runs (32 atoms): 540 to 584 s each on 32 vCPUs (AMD EPYC, Intel Xeon).", "RPBE single point of a slab, in VASP, 10 runs (8 to 26 atoms): 185 to 3,189 s each on 16 vCPUs (AMD EPYC, Intel Xeon).", "LDA single point of a slab, in VASP, 2 runs (32 atoms): 570 to 733 s each on 32 vCPUs (AMD EPYC).", "LDA single point of a slab, in VASP, 10 runs (8 to 26 atoms): 128 to 3,159 s each on 16 vCPUs (AMD EPYC)."]}